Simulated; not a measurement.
{"formula": "MgIn7", "space_group": "Fm-3m", "property": "phonon-limited electrical resistivity", "method": {"name": "Harmonic phonons and their coupling to the electrons by linear response in r²SCAN, without spin–orbit coupling, and then the Boltzmann equation, whose result our own script scales to the converged plasma energy", "program": "dft", "known_error": "In our tests it gave 0.35 to 1.6 times the measured resistivities of 37 compounds, and typically 0.85 times."}, "notes": ["The mesh of phonons stands for a supercell 13 Å wide. The electrons' smearing of 0.4 eV, with which the phonons were calculated, can hide a weak charge-density wave. For the sums over the Fermi surface, the phonons and their coupling were interpolated onto a much denser mesh.", "The wire is a square one along an edge of the cubic cell, whose walls scatter every electron diffusely. Wires in other directions may differ: in our two tests on cubic metals, they gave up to 7% more in NiAl, and about twice as much in ReO₃.", "In our tests on 20 superconductors, λ in r²SCAN was typically 1.5 times the value inferred from experiment."], "caution": "Some of these results are doubtful; see the notes after them.", "values": {"resistivity_300K_microohm_cm": 13, "resistivity_rise_300K_percent_per_K": 0.34, "resistivity_77K_microohm_cm": 3.0, "resistivity_of_8nm_wire_along_best_of_three_axes_300K_microohm_cm": 27, "current_weighted_mean_free_path_300K_nm": 8.1, "drude_lifetime_300K_fs": 5.4, "electronic_thermal_conductivity_by_wiedemann_franz_300K_W_per_m_K": 57, "plasma_energy_eV": 8.4, "root_mean_square_fermi_speed_1e6_m_per_s": 1.34, "states_of_both_spins_at_fermi_level_per_eV_per_atom": 0.38, "electron_phonon_coupling_lambda": 0.85, "transport_electron_phonon_coupling": 0.76, "phonon_energy_below_which_half_of_the_transport_coupling_lies_meV": 6.1, "phonon_energy_below_which_half_of_the_resistivity_at_77K_lies_meV": 5.8}, "structure": {"cell": {"a": 9.322}, "sites": [["Mg", "4a", 0, 0, 0], ["In", "4b", 0.5, 0.5, 0.5], ["In", "24d", 0, 0.25, 0.25]], "relaxed_in": "r²SCAN", "starting_structure": "a calculated one from the Alexandria database"}, "ground_state": {"method": "r²SCAN", "program": "dft", "energy_above_hull_meV_per_atom": 20, "magnetic_order": "none"}, "notes_on_the_results": {"notes": ["The density of states is averaged over much less than 0.1 eV, and a mean over that range differs from it.", "In μΩ cm, the resistivity is 1207 times the transport coupling, λ_tr, over the square of the plasma energy in eV, times 0.99 for how fully 300 K excites the phonons, and times 0.98 for the rest: the current favours the states that scatter least, and the bands change within kT of the Fermi level. The rise with temperature and the value at 77 K are by Ziman's formula, which at 77 K lay 10 to 80% above the full Boltzmann equation in our tests.", "The mean free path isn't scaled to the converged plasma energy, and its convergence with the mesh for the Fermi surface wasn't checked. With an eighth of the points on the mesh for the Fermi surface, the resistivity comes out 3% higher, and the wire's differs by 2%. The full mesh's density of states is within 3% of the converged one. The phonons' own mesh wasn't refined."]}, "run_times": {"this_property": ["r²SCAN single point (8 atoms, 4×4×4 k-mesh): 4 s on 4 vCPUs (AMD EPYC).", "r²SCAN relaxation, 2 runs (8 atoms, 4 steps): 7 s (6×6×6 k-mesh) and 8 s (432 k-points) on 4 vCPUs (AMD EPYC).", "r²SCAN DFPT electron–phonon coupling with its ground state, Boltzmann resistivity and Eliashberg equations (8 atoms, 6×6×6 k-mesh, 2×2×2 q-mesh, 16×16×16 fine k- and q-mesh): 27 min on 16 vCPUs (Intel Xeon).", "Together these used 7.2 vCPU-hours."]}}